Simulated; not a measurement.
{"formula": "PbGaPuO5", "space_group": "C2/c", "property": "relaxed structure and formation energy", "method": {"name": "r²SCAN+U (U = 1 eV on Pu)", "program": "dft", "known_error": "On 18 oxides and halides of Np and Pu in our tests, each left out of the fit of its elements' energies, it missed measured formation enthalpies by 0.04 eV per atom on average, but, partly against estimated enthalpies, it put some halides 0.05 to 0.27 too low."}, "notes": ["A learned potential took the relaxation's first steps, and DFT finished it. No distortion of lower symmetry was looked for, except any that an order of spins or orbitals brings, so the crystal may be unstable against one.", "The values with spin–orbit coupling rest on a further run, with no atom moved and the spins started along c. All the others leave it out. Without spin–orbit coupling, the formation energy of a compound of Pb or Bi is probably too low.", "The hull is built from a list of measured and predicted phases of these elements, in the same method. Most of those were relaxed by a learned potential and then loosely by DFT, which in a few left the potential's cell as it was.", "The energies of the metals with a U, and of O₂, F₂ and Cl₂, each have a shift that is fitted to measured formation enthalpies.", "The density takes Pu's mass number as 244.", "A label such as O1 counts that element's sites, in the structure's order.", "Our list of phases has no other structure of this formula, so none was compared.", "The moments on plutonium are the spins alone, without the orbital moment, which opposes the spin and is usually as large or larger. The real moments on plutonium, and their order, may be quite different, or they may vanish.", "Plutonium has no stable isotope, so this crystal is radioactive.", "The formation energy isn't corrected for spin–orbit coupling.", "In our tests on NpO₂ and PuO₂, the gap in r²SCAN+U was 0.9 to 1.4 eV too narrow (against the measured gaps in McCleskey et al., J. Appl. Phys. 113, 013515, 2013).", "r²SCAN+U can choose the wrong magnetic order, or give one to a crystal that really has none."], "caution": "Some of these results are doubtful; see the notes after them.", "values": {"formation_energy_eV_per_atom": -2.291, "energy_above_hull_meV_per_atom": 117, "band_gap_eV": 1.44, "gap_is_direct": false, "least_direct_gap_eV": 1.49, "density_g_per_cm3": 8.15, "volume_Å3_per_atom": 15.31, "magnetic_order": "ferromagnetic", "kind_of_order_is_decided_in_this_method": true, "net_moment_μB_per_formula_unit": 3.0, "band_gap_with_spin_orbit_eV": 1.51, "dimensions_of_bonding": 3, "is_polar": false, "nearest_neighbours_Å": {"Ga–O": 1.85, "Pu–O": 2.11, "Pb–O": 2.43}, "neighbours": {"Pb": "7 O at 2.43 to 2.92 Å", "Ga": "4 O at 1.85 Å [GaO₄ tetrahedron, angles 101 to 114°]", "Pu": "6 O (2 at 2.11, 2 at 2.12 and 2 at 2.19 Å) [PuO₆ octahedron, angles 86 to 94°]", "O1": "2 Pu at 2.11 Å (137° apart) and 1 Pb at 2.43 Å", "O2": "1 Ga at 1.85 Å, 1 Pu at 2.19 Å and 2 Pb at 2.58 and 2.92 Å", "O3": "1 Ga at 1.85 Å, 1 Pu at 2.12 Å and 1 Pb at 2.64 Å"}, "shortest_distances_of_other_pairs_Å": {"Pb–Ga": 3.39, "Ga–Pu": 3.62, "Pb–Pu": 3.66, "Pu–Pu": 3.92}, "lowest_mixture_of_other_formulas": [{"formula": "PuO2", "space_group": "Fm-3m", "share_of_atoms": 0.375, "formation_energy_eV_per_atom": -3.613, "structure_is_from": "the Materials Project"}, {"formula": "Ga2O3", "space_group": "C2/m", "share_of_atoms": 0.312, "formation_energy_eV_per_atom": -2.176, "structure_is_from": "the Materials Project"}, {"formula": "Pb3O4", "space_group": "P4_2/mbc", "share_of_atoms": 0.219, "formation_energy_eV_per_atom": -1.251, "structure_is_from": "the Materials Project"}, {"formula": "PbO2", "space_group": "P4_2/mnm", "share_of_atoms": 0.094, "formation_energy_eV_per_atom": -1.063, "structure_is_from": "the Materials Project"}], "energy_above_that_mixture_meV_per_atom": 117}, "structure": {"cell": {"a": 7.095, "b": 9.642, "c": 7.83, "beta": 113.88}, "sites": [["Pb", "4e", 0, 0.3326, 0.25], ["Ga", "4e", 0, 0.6845, 0.25], ["Pu", "4a", 0, 0, 0], ["O", "4e", 0, 0.0804, 0.25], ["O", "8f", 0.1061, 0.2059, 0.6159], ["O", "8f", 0.1891, 0.4374, 0.9145]], "relaxed_in": "r²SCAN+U (U = 1 eV on Pu)", "before_relaxation": {"source": "a calculated one from the Alexandria database", "space_group": "C2/c", "cell": {"a": 7.19, "b": 9.714, "c": 7.922, "beta": 114.31}, "sites": [["Pb", "4e", 0, 0.33, 0.25], ["Ga", "4e", 0, 0.6843, 0.25], ["Pu", "4a", 0, 0, 0], ["O", "4e", 0, 0.0736, 0.25], ["O", "8f", 0.1024, 0.2076, 0.6119], ["O", "8f", 0.191, 0.4406, 0.9096]]}}, "notes_on_the_results": {"notes": ["Through its 7 O, Pb shares edges with 2 Pb, 1 Ga and 4 Pu, and corners with 4 Ga. Through its 4 O, Ga shares an edge with 1 Pb, and corners with 4 Pb and 4 Pu. Through its 6 O, Pu shares edges with 4 Pb, and corners with 4 Ga and 2 Pu (Pu–O–Pu 137°).", "The formation energy is relative to fcc Pb, α-Ga, Pu's fitted energy and O₂'s fitted energy.", "Occupations of the f shells' natural orbitals, out of 1 for each spin, with U = 1 eV on Pu: Pu, majority 0.99 × 2, 0.98, 0.33, 0.32, 0.28, 0.01 and minority 0.22, 0.20, 0.18, 0.07 × 2, 0.06, 0.00. These 5f orbitals are found without spin–orbit coupling, which would mix them, so the real states are combinations of them.", "The electrons with a U may settle in several states, and this is the lowest that a search found in this cell.", "The band gap is indirect, from a point near k = (0.29, 0, −0.42) to the zone-boundary point k = (0.5, 0.5, 0). Both edges of the gap belong to the majority spin. The least direct gap within one spin lies at the zone-boundary point k = (0.5, 0.5, 0). Here k is in the reciprocal axes of the conventional cell."]}, "run_times": {"relaxation_and_ground_state": ["The learned potential PET-OMat, first guess at the structure, which DFT may not use (16 atoms): 14 s on 4 vCPUs (AMD EPYC).", "r²SCAN+U single point, 12 runs: from 33 s (16 atoms, 30 k-points, light settings) to 7.1 min (16 atoms, 45 k-points, spin-polarised) on 4 vCPUs (Intel Xeon), summing to 21 min.", "r²SCAN+U single point, 10 runs (spin-polarised): from 21 s (32 atoms, 16 k-points, light settings) to 7.4 min (32 atoms, 120 k-points) on 16 vCPUs, summing to 18 min.", "r²SCAN+U single point (64 atoms, 60 k-points, spin-polarised): 12 min on 32 vCPUs (Intel Xeon).", "r²SCAN+U search for the lowest filling of the orbitals, 2 runs (16 atoms, 12 k-points, spin-polarised, light settings): 44 s to 2.6 min each on 4 vCPUs (Intel Xeon).", "r²SCAN+U relaxation (16 atoms, 45 k-points, spin-polarised, 11 steps): 3.1 min on 16 vCPUs (Intel Xeon).", "r²SCAN+U single point with band energies, 2 runs (16 atoms, 240 k-points, spin-polarised): 1.8 min (bands at 66 k-points) and 2.6 min (bands at 114 k-points) on 16 vCPUs (Intel Xeon).", "r²SCAN+U single point with band energies (16 atoms, 30 k-points, bands at 13 k-points, spin-polarised): 81 s on 4 vCPUs (Intel Xeon).", "r²SCAN+U+SOC single point with band energies (16 atoms, 30 k-points, bands at 13 k-points): 2.8 min on 16 vCPUs (Intel Xeon).", "Together these used 16 vCPU-hours."]}}